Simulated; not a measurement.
{"formula": "MgF2", "space_group": "P4_2/mnm", "property": "band gap", "method": {"name": "HSE06, without phonons or spin–orbit coupling, but for the values that name the coupling", "program": "dft"}, "structure": {"cell": {"a": 4.622, "c": 3.046}, "sites": [["Mg", "2a", 0, 0, 0], ["F", "4f", 0.303, 0.303, 0]], "relaxed_in": "r²SCAN", "starting_structure": "a calculated one from the Materials Project"}, "values": {"band_gap_eV": 9.47, "gap_type": "direct", "valence_top_at": "Γ", "conduction_bottom_at": "Γ", "least_direct_gap_eV": 9.47, "band_gap_with_spin_orbit_eV": 9.47}, "measured": ["The measured band gap is 12.4 eV, at an unstated temperature, by reflectance, taken here to be of the form with space group P4_2/mnm (quoted by Isidorsson et al., arXiv:cond-mat/0305418, 2003).", "A measured gap includes the effects of vibrations and of spin–orbit coupling, which usually narrow it, and an optical one is lower again by the exciton's binding. Where the gap is indirect, a value that isn't said to be direct or indirect may be the lowest direct gap.", "Measured: band gap 12.4 eV (reflectance).", "Measured: band gap 12.0 eV.", "Measured: optical gap 11.8 eV (single crystal)."], "ground_state": {"method": "r²SCAN", "program": "dft", "energy_above_hull_meV_per_atom": 0, "band_gap_eV": 8.07, "magnetic_order": "none"}, "notes_on_the_results": {"notes": ["Spin–orbit coupling doesn't change the gap in r²SCAN on this structure, and so is taken not to change HSE06's.", "The remaining notes are on the crystal's structure and ground state.", "The crystal's relaxation began in space group Pnnm with 6 atoms in the primitive cell, and ended within 0.03 Å of the higher symmetry of space group P4_2/mnm."], "on_the_method": {"known_error": "In our tests on 19 halides to which it gave over 6 eV, HSE06 was 2 eV narrower than the measured gap on average."}}, "run_times": {"this_property": ["HSE06 single point with band energies (6 atoms, 108 k-points, bands at 2 k-points): 6 s on 16 vCPUs (AMD EPYC).", "r²SCAN+SOC single point with band energies (6 atoms, 128 k-points, with a search for the band edges over many further k-points): 3 s on 16 vCPUs (AMD EPYC).", "Together these used 2.4 vCPU-minutes.", "Of these, the runs added for a study of the band edges with spin–orbit coupling (methods run: r²SCAN+SOC) used 48 vCPU-seconds.", "A calculation may also rest on runs that weren't added for it."]}}